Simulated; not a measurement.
{"title": "The binding of Mg–F pairs in Cu", "host": {"structure": "face-centred cubic", "space_group": "Fm-3m (225)", "sites_in_the_supercell": 108, "its_shortest_side_Å": 10.7}, "method": "Plane-wave PAW DFT in VASP 6.6.1, at 0 K and with no zero-point energy, in one periodic supercell of the ideal crystal. The learned potential PET-MAD proposed starts, and r²SCAN relaxed them. PBEsol and RPBE are single points on those structures, scaled to each one's own volume, and might themselves prefer others. All three share r²SCAN's corrections for a denser k-mesh and for elastic images. Relaxations were at a fixed lattice, at 420 eV on a 2×2×2 shifted mesh. The pairs' began shaken, and any symmetry that they nearly ended with was then made exact. The guests' values are from final single points at 500 eV, on a 4×4×4 shifted mesh, with Gaussian smearing of 0.2 eV extrapolated to none. The denser mesh is 6×6×6 shifted, with r²SCAN's density held, so VASP warns of its stress and forces, which aren't used. The potential relaxed 27 placings of the pair, and r²SCAN 3 of those: the nearest few, and the potential's lowest. So a lower form, or a bound one further apart, can have been missed. Sites are compared without the correction for images, with a replaced atom going to the bulk. No run with a guest had spin.", "definitions": "A binding energy is the total energy of the two lone guests' cells, less that of the pair's cell and the perfect one, so it's positive where they attract. It's corrected for each cell's elastic energy with its periodic images, by point dipoles in an anisotropic continuum, from r²SCAN's stresses and stiffness in all three methods. Each guest is on the site that r²SCAN found lowest for it alone, of those listed as tried, and may shift in a pair. Only the lowest place of each sort is given, and another, such as a second kind of void, can lie within 0.03 eV. The host lacks only the atoms that the guests replace. No further vacancy, antisite or third guest takes part, and nothing precipitates, though any of those may lie far lower. Spins are collinear, with no spin–orbit coupling. A relaxation volume is that by which the free crystal would swell, and a moment is that in the atom's own sphere. A guest's neighbours are the host's atoms up to 0.35 Å beyond its nearest. A lone guest's offset of under 0.1 Å from its site may only be left from a shaken start.", "lab_check": "Pairs of two substitutional guests narrowly missed one of our marks against measurements. For five first-neighbour pairs of In in Cu and Ag, measured by perturbed angular correlation (tabulated by Baumvol et al., Phys. Rev. B 22, 5115), r²SCAN's mean error is 0.032 eV, or 29% of their mean binding, where the mark was 30%. But its mean error in their differences is 78% of the mean difference, where the mark was 70%. The sign is right in those five, and in five of six others of In in Ag (measured by Sternik and Królas). The sixth, In–Mn, attracts in the lab, while r²SCAN finds next to no binding. No other host, and no non-metal guest, was checked.", "known_errors": "The cell's size is probably the largest error. Going from 108 to 256 atoms moved r²SCAN's binding energy of the closest pair by 0.004 eV (2%) for Al–Al in Cu and 0.005 (10%) for Cu–Cu in Al, but by 0.08 (48%) for Ti–O in Al, whose greatest fell by 0.06 (60%). So one of under about 0.1 eV may be the cell's, even where the methods agree. Relaxing at the coarser settings can leave 0.02 eV, which is 20% of a weak binding of 0.1 eV. In five cases, denser meshes moved r²SCAN's by up to 0.024 eV (at most 14% of a case's largest), and the other two methods', with the shared correction, by up to 0.04 (at most 42%). In two, a higher cutoff with harder datasets moved them by up to 0.008 eV (5%). Those tests moved a lone guest's relaxation volume by up to 1.3 Å³ (20%). A harder search with the same potential, from another seed, found no lower pair in 6 of 6 cases. All these tests were in Al or Cu, but for one of the self-consistent mesh in Mo. Halving the smearing moves a binding energy by 0.005 eV on average (5% of a weak one), and by up to 0.025. No second code has repeated these values.", "host's_volume_per_atom_Å³": {"r²SCAN": 11.39, "PBEsol": 11.31, "RPBE": 12.41}, "lone_guests_in_r²SCAN": {"Mg": {"site": "in place of Cu", "neighbours_Å": "12 Cu at 2.58", "off_its_site_Å": 0.0, "Bader_charge": 1.53, "principal_elastic_dipoles_eV": [5.0, 5.0, 5.0]}, "F": {"site": "in place of Cu", "other_sites_tried_eV_above_it": {"between the sites": 0.93}, "neighbours_Å": "1 Cu at 2.26, 2 Cu at 2.35, 1 Cu at 2.45, 2 Cu at 2.49", "off_its_site_Å": 0.36, "Bader_charge": -0.75, "relaxation_volume_Å³": 0.9, "principal_elastic_dipoles_eV": [0.8, 0.9, 1.0]}}, "pairs": [{"distance_Å": 1.9, "binding_energy_eV": {"r²SCAN": 0.751, "PBEsol": 0.701, "RPBE": 0.714}, "of_which_the_corrections_eV": {"for_images": 0.007, "to_the_densest_mesh": 0.005}, "r²SCAN": {"their_sites'_distance_Å": 2.53, "shared_neighbours": 4, "host's_largest_move_Å": 0.15, "Mg": {"neighbours_Å": "4 Cu at 2.59, 1 Cu at 2.60, 2 Cu at 2.61, 2 Cu at 2.63, 2 Cu at 2.64", "off_its_site_Å": 0.05, "Bader_charge": 1.56}, "F": {"neighbours_Å": "2 Cu at 2.40, 2 Cu at 2.45, 1 Cu at 2.59, 1 Cu at 2.66", "off_its_site_Å": 0.58, "Bader_charge": -0.81}}}, {"distance_Å": 4.04, "binding_energy_eV": {"r²SCAN": -0.055, "PBEsol": -0.057, "RPBE": -0.039}, "of_which_the_corrections_eV": {"for_images": 0.003, "to_the_densest_mesh": 0.001}, "r²SCAN": {"their_sites'_distance_Å": 3.57, "shared_neighbours": 0, "host's_largest_move_Å": 0.07, "Mg": {"neighbours_Å": "3 Cu at 2.57, 9 Cu at 2.58", "off_its_site_Å": 0.01, "Bader_charge": 1.53}, "F": {"neighbours_Å": "1 Cu at 2.21, 1 Cu at 2.25, 1 Cu at 2.31, 1 Cu at 2.35, 1 Cu at 2.52", "off_its_site_Å": 0.47, "Bader_charge": -0.75}}}, {"distance_Å": 4.25, "binding_energy_eV": {"r²SCAN": 0.009, "PBEsol": 0.004, "RPBE": 0.011}, "of_which_the_corrections_eV": {"for_images": 0.003, "to_the_densest_mesh": -0.001}, "r²SCAN": {"their_sites'_distance_Å": 4.37, "shared_neighbours": 2, "host's_largest_move_Å": 0.06, "Mg": {"neighbours_Å": "1 Cu at 2.56, 1 Cu at 2.57, 9 Cu at 2.58, 1 Cu at 2.59", "off_its_site_Å": 0.01, "Bader_charge": 1.53}, "F": {"neighbours_Å": "1 Cu at 2.25, 1 Cu at 2.26, 1 Cu at 2.30, 1 Cu at 2.35, 1 Cu at 2.52, 1 Cu at 2.58, 1 Cu at 2.59", "off_its_site_Å": 0.44, "Bader_charge": -0.75}}}], "greatest_binding_energy_of_these_eV": {"r²SCAN": 0.751, "PBEsol": 0.701, "RPBE": 0.714}, "the_methods'_agreement": {"the_closest_form": "attracts in r²SCAN, PBEsol and RPBE", "each_method's_lowest_form": "attracts in r²SCAN, PBEsol and RPBE", "methods_that_prefer_another_form_than_r²SCAN's_by_over_0.02_eV": "none"}, "pairing_constant": {"about": "The number of pairs over the product of the lone guests' numbers, all three counted per host atom, in a dilute solution at equilibrium. It's summed over the listed forms that bind, each by its number of orientations, and has no vibrational or magnetic entropy, so it's good only to an order of magnitude at best. It's less sure where a lone guest rattles on its site, as F does in Cu, whose 24 orientations could as well count as one. The guests may not move fast enough to reach it.", "log10_at_100_°C": {"r²SCAN": 9.8, "PBEsol": 9.2, "RPBE": 9.3}, "log10_at_400_°C": {"r²SCAN": 5.3, "PBEsol": 4.9, "RPBE": 5.0}}, "atoms_near_r²SCAN's_lowest_pair_Å": "Mg 0.00 0.00 0.00; F 1.31 -1.38 0.00; Cu -0.09 -1.83 1.90; Cu -0.09 -1.83 -1.90; Cu 1.82 0.09 1.90; Cu 1.82 0.09 -1.90; Cu -0.03 1.85 1.82; Cu -0.06 -3.57 0.00; Cu -0.03 1.85 -1.82; Cu -1.85 0.02 1.81; Cu -1.85 0.02 -1.81; Cu 1.80 1.87 0.00; Cu -1.88 -1.80 0.00; Cu -1.85 1.84 0.00; Cu 3.56 0.05 0.00; Cu 1.75 -3.56 1.81; Cu 1.75 -3.56 -1.81; Cu 3.55 -1.75 1.80; Cu 3.55 -1.75 -1.80; Cu 3.52 -3.53 0.00", "run_times": ["a reference's energy against its size, by r²SCAN in VASP (1 atoms): 138 s on 32 vCPUs (AMD EPYC).", "a reference's energy against its size, by PBEsol in VASP (1 atoms): 50 s on 32 vCPUs (AMD EPYC).", "a reference's energy against its size, by RPBE in VASP (1 atoms): 55 s on 32 vCPUs (AMD EPYC).", "a relaxation by r²SCAN at the quick settings, in VASP, 9 runs (108 to 109 atoms): 539 to 5,048 s each on 32 vCPUs (AMD EPYC, Intel Xeon).", "the strained host, for its stiffness, by r²SCAN in VASP, 6 runs (1 atoms): 391 to 592 s each on 32 vCPUs (AMD EPYC).", "tests of the perfect cell for a distortion and a moment, by r²SCAN in VASP (108 atoms): 4,659 s on 32 vCPUs (AMD EPYC).", "a single point by r²SCAN at the final settings, and on a denser mesh with its density held, in VASP, 9 runs (108 to 109 atoms): 1,331 to 16,964 s each on 32 vCPUs (AMD EPYC, Intel Xeon).", "a search with the learned potential PET-MAD, 6 runs: 28 to 121 s each on 8 vCPUs (AMD EPYC, Intel Xeon).", "a single point by PBEsol at the final settings, in VASP, 6 runs (108 atoms): 366 to 4,879 s each on 32 vCPUs (AMD EPYC, Intel Xeon).", "a single point by RPBE at the final settings, in VASP, 6 runs (108 atoms): 449 to 4,465 s each on 32 vCPUs (AMD EPYC, Intel Xeon)."]}